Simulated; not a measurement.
{"formula": "Ba2PdAu", "space_group": "Fm-3m", "property": "Bader charges", "method": {"name": "r²SCAN, with Bader's analysis of the density", "program": "our DFT code", "known_error": "In our tests on over 100 crystals, our DFT code's and VASP's mean charges of an element differed by 0.01 e in the median, and by about 0.3 e at most, in perchlorates, where our DFT code's match a calculation with all the electrons."}, "notes": ["A Bader charge is not an oxidation state: in a salt it's usually smaller, and in an alloy it also counts how the atoms share the space.", "Our own script averages the atoms' charges, and gives any maximum of the density on a bond between two like atoms of a non-metal or metalloid to those atoms.", "Electrons between the atoms, as in an electride, count as an atom's unless the density has a maximum there.", "The values leave out spin–orbit coupling."], "caution": "The crystal's structure or ground state is in some doubt; see the notes after the results.", "structure": {"cell": {"a": 7.851}, "sites": [["Ba", "8c", 0.25, 0.25, 0.25], ["Pd", "4a", 0, 0, 0], ["Au", "4b", 0.5, 0.5, 0.5]], "relaxed_in": "r²SCAN", "starting_structure": "a calculated one from the Alexandria database"}, "values": {"mean_charges_e": {"Ba": 1.2, "Pd": -1.25, "Au": -1.15}, "mean_basin_volumes_Å3": {"Ba": 26.8, "Pd": 33.2, "Au": 34.1}}, "ground_state": {"method": "r²SCAN", "program": "our DFT code", "energy_above_hull_meV_per_atom": 40, "magnetic_order": "none"}, "notes_on_the_results": {"notes": ["The remaining notes are on the crystal's structure and ground state.", "The crystal lies 40 meV per atom above another structure of this formula, one from OQMD in space group P2_1/m."]}, "run_times": {"this_property": ["Our DFT code, r²SCAN single point with Bader charges (4 atoms, 12×12×12 k-mesh): 14 s on 4 vCPUs (Intel Xeon)."]}}